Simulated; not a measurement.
{"formula": "GaCm3Br3", "space_group": "Pm-3m", "property": "relaxed structure and formation energy", "method": {"name": "r²SCAN+rVV10", "program": "dft", "known_error": "On compounds of Pa to Cm in our tests, with or without rVV10, it missed over 50 measured formation enthalpies by 0.07 to 0.08 eV per atom and 147 volumes by 2.2% on average."}, "notes": ["DFT took every step of the relaxation. No distortion of lower symmetry was looked for, except any that an order of spins or orbitals brings, so the crystal may be unstable against one.", "The values with spin–orbit coupling rest on a further run, with no atom moved and the spins started along c. All the others leave it out. With Pa to Cm we haven't tested the coupling's effect on the formation energy against measurement, and it can differ much between functionals and between programs.", "The hull is built from a list of measured and predicted phases of these elements, in the same method. Most of those were relaxed by a learned potential and then loosely by DFT, which in a few left the potential's cell as it was.", "In our tests the cohesive energies of Th to Cm missed by up to 1 eV per atom.", "The density takes Cm's mass number as 247.", "The states at the Fermi level are averaged over about 0.1 eV.", "Our list of phases has no other structure of this formula, so none was compared.", "Nearly all the compounds of Cm from which the hull is built are copies of like elements' compounds, so a missing competing phase is likelier than usual.", "Curium has no stable isotope, so this crystal is radioactive.", "Without a U, r²SCAN+rVV10 can turn an insulating oxide or halide with moments into a metal."], "caution": "Some of these results are doubtful; see the notes after them.", "structure": {"cell": {"a": 5.882}, "sites": [["Ga", "1a", 0, 0, 0], ["Cm", "3d", 0.5, 0, 0], ["Br", "3c", 0, 0.5, 0.5]], "relaxed_in": "r²SCAN+rVV10", "before_relaxation": {"source": "a calculated one, made by putting other elements into a structure from the Materials Project or the Crystallography Open Database, with its cell estimated from like compounds, by learned potentials and a fit to DFT's volumes", "space_group": "Pm-3m", "cell": {"a": 5.924}, "sites": [["Ga", "1a", 0, 0, 0], ["Cm", "3d", 0.5, 0, 0], ["Br", "3c", 0, 0.5, 0.5]]}}, "values": {"formation_energy_eV_per_atom": -1.314, "energy_above_hull_meV_per_atom": 50, "cohesive_energy_eV_per_atom": 4.16, "band_gap_eV": 0.0, "states_at_fermi_level_per_eV_per_atom": 0.34, "unenhanced_sommerfeld_coefficient_mJ_per_K2_per_mol_of_atoms": 0.79, "density_g_per_cm3": 8.57, "volume_Å3_per_atom": 29.07, "magnetic_order": "antiferromagnetic", "kind_of_order_is_decided_in_this_method": true, "net_moment_μB_per_formula_unit": 0.0, "formation_energy_with_spin_orbit_eV_per_atom": -1.285, "band_gap_with_spin_orbit_eV": 0.0, "states_at_fermi_level_with_spin_orbit_per_eV_per_atom": 0.32, "dimensions_of_bonding": 3, "is_polar": false, "nearest_neighbours_Å": {"Cm–Br": 2.94, "Ga–Cm": 2.94}, "neighbours": {"Ga": "6 Cm at 2.94 Å [octahedron]", "Cm": "2 Ga at 2.94 Å and 4 Br at 2.94 Å", "Br": "4 Cm at 2.94 Å"}, "lowest_mixture_of_other_formulas": [{"formula": "Cm10Ga5Br4", "space_group": "I4/mcm", "share_of_atoms": 0.543, "formation_energy_eV_per_atom": -0.919, "structure_is_by_analogy": true}, {"formula": "CmBr2", "space_group": "P6_3/mmc", "share_of_atoms": 0.257, "formation_energy_eV_per_atom": -1.834, "structure_is_by_analogy": true}, {"formula": "Cm2Br5", "space_group": "P2_1/m", "share_of_atoms": 0.2, "formation_energy_eV_per_atom": -1.964, "structure_is_by_analogy": true}], "energy_above_that_mixture_meV_per_atom": 50}, "notes_on_the_results": {"notes": ["Through its 4 Br, Cm shares corners with 12 Cm (Cm–Br–Cm 90 to 180°). That count leaves out Ga.", "The formation energy is relative to α-Ga, antiferromagnetic distorted double hcp Cm and solid Br₂.", "The relaxed crystal is itself among the listed phases, one built by analogy with a form of Ce₃GaBr₃.", "In its magnetic order, a distortion strains the crystal by up to 0.6%, which is averaged out in the structure that is given.", "r²SCAN+rVV10 can choose the wrong magnetic order in a metal."]}, "run_times": {"relaxation_and_ground_state": ["r²SCAN+rVV10 single point, 5 runs (spin-polarised): from 33 s (7 atoms, 54 k-points) to 66 s (14 atoms, 128 k-points, light settings) on 4 vCPUs (Intel Xeon), summing to 4.0 min.", "r²SCAN+rVV10 single point, 4 runs (14 atoms, spin-polarised): from 23 s (128 k-points, light settings) to 55 s (6×6×6 k-mesh) on 16 vCPUs (Intel Xeon), summing to 2.6 min.", "r²SCAN+rVV10 relaxation, 2 runs (spin-polarised, 4 steps): 33 s (7 atoms, 256 k-points) and 2.5 min (14 atoms, 6×6×6 k-mesh) on 16 vCPUs (Intel Xeon).", "r²SCAN+rVV10 single point with band energies (14 atoms, 6×6×6 k-mesh, bands at 65 k-points, spin-polarised): 58 s on 16 vCPUs (Intel Xeon).", "r²SCAN+rVV10 single point with density of states (14 atoms, 4×4×4 k-mesh, 8×8×8 k-mesh for the density of states, spin-polarised): 43 s on 16 vCPUs (Intel Xeon).", "r²SCAN+rVV10+SOC single point with density of states (14 atoms, 4×4×4 k-mesh, 8×8×8 k-mesh for the density of states): 17 min on 16 vCPUs (Intel Xeon).", "Together these used 6.8 vCPU-hours."]}}